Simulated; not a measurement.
{"material": "amorphous Al₇₂Si₂₈ oxynitride with 40% N", "nominal_atomic_percent": {"Al": 30.42, "N": 23.1, "O": 34.65, "Si": 11.83}, "how_its_cells_were_made": "The learned potential PET-MAD-S 1.6 cooled 6 melts of about 101 atoms (starting temperature 3500 to 4300 K) at 76 to 94 K/ps, with its pressure corrected to DFT's, to 45% of their starting temperature, and then to 300 K in a few ps. VASP, in r²SCAN+rVV10 without spin, then relaxed each glass's atoms and volume at 0 K. Springs kept the hot anions from pairing. So fast a quench leaves more disorder than a real glass has, and the composition may really crystallise or unmix.", "cell": "Number 5 of 6. One cell's values scatter about the glass's.", "atoms_in_the_cell": {"Al": 32, "N": 24, "O": 36, "Si": 12}, "structure": {"method": "A learned potential's quench, last relaxed in r²SCAN+rVV10 by our DFT code.", "cubic_cell_side_angstrom": 10.352, "positions_angstrom": {"Al": [[0.08, 5.24, 2.35], [7.59, 5.79, 3.73], [6.29, 8.75, 3.61], [3.64, 1.24, 3.63], [5.18, 3.71, 2.03], [9.1, 8.58, 4.31], [9.96, 3.36, 0.02], [0.99, 2.08, 2.07], [4.51, 6.08, 3.0], [0.29, 0.32, 9.98], [7.45, 4.93, 10.01], [1.91, 8.05, 7.51], [9.96, 3.24, 7.1], [8.84, 3.3, 4.04], [7.95, 1.59, 8.4], [6.01, 7.81, 0.79], [5.39, 10.14, 9.04], [3.48, 1.57, 0.49], [2.85, 4.22, 3.74], [2.51, 9.73, 1.03], [1.84, 9.13, 4.71], [6.84, 2.34, 0.39], [0.5, 5.62, 9.03], [9.05, 0.8, 2.27], [4.91, 4.51, 7.59], [4.18, 9.47, 6.04], [0.56, 5.5, 5.13], [5.55, 7.01, 8.48], [10.05, 10.21, 6.87], [5.52, 4.14, 4.79], [9.42, 7.2, 6.81], [8.17, 9.04, 8.74]], "N": [[2.59, 1.04, 2.08], [10.06, 1.53, 0.85], [2.03, 5.82, 10.15], [10.21, 3.82, 5.38], [5.54, 3.3, 6.42], [8.83, 4.72, 3.0], [5.76, 8.87, 5.45], [4.0, 5.44, 4.67], [10.02, 1.87, 3.51], [3.6, 4.76, 2.0], [9.31, 0.3, 8.63], [2.25, 0.45, 9.82], [3.02, 3.16, 10.12], [10.07, 6.97, 1.79], [4.15, 10.23, 7.72], [7.12, 0.78, 6.79], [6.52, 5.29, 8.37], [8.47, 8.76, 6.86], [8.09, 3.14, 7.2], [6.37, 8.57, 9.15], [2.86, 8.05, 5.88], [0.94, 3.86, 1.39], [0.6, 3.71, 8.62], [9.32, 5.32, 10.11]], "O": [[4.69, 10.32, 0.42], [3.08, 0.08, 4.89], [7.35, 1.24, 1.75], [7.69, 7.53, 3.74], [0.76, 9.28, 0.71], [0.46, 7.14, 7.95], [1.4, 9.77, 7.52], [6.35, 4.02, 0.7], [5.13, 0.19, 3.18], [9.49, 9.43, 2.67], [7.84, 9.88, 4.45], [7.09, 5.25, 5.47], [2.11, 2.63, 4.35], [5.26, 7.55, 2.56], [7.27, 2.67, 4.58], [3.25, 4.31, 7.85], [4.8, 6.69, 10.15], [5.16, 2.03, 1.3], [6.02, 4.96, 3.17], [0.16, 9.47, 5.24], [1.87, 5.73, 6.26], [2.35, 1.91, 7.64], [6.65, 9.26, 1.7], [8.96, 5.59, 7.26], [0.11, 1.56, 6.31], [4.49, 2.95, 3.68], [9.07, 8.08, 9.86], [8.24, 2.96, 9.81], [6.48, 1.22, 9.39], [4.56, 6.31, 7.1], [1.58, 8.61, 3.07], [1.38, 5.3, 3.61], [9.89, 6.97, 5.11], [3.07, 7.84, 8.74], [3.12, 8.11, 1.01], [7.34, 6.56, 0.73]], "Si": [[0.58, 2.33, 4.89], [3.16, 7.08, 10.15], [6.9, 2.33, 6.16], [5.82, 0.37, 1.72], [7.17, 9.66, 5.96], [7.55, 4.81, 7.03], [3.33, 6.38, 5.93], [0.33, 8.48, 2.04], [2.31, 3.25, 8.56], [2.63, 0.41, 8.18], [8.98, 6.82, 0.5], [2.44, 4.45, 0.74]]}}, "density": {"method": "The volume that VASP's r²SCAN+rVV10 gave after the learned potential's quench.", "known_error": "It was 4% from the measured density (root mean square) in 45 oxide glasses and dense films.", "g_per_cm3": 3.16}, "thermal_conductivity": {"method": "Calculated by the harmonic theory of Allen and Feldman, in r²SCAN+rVV10 without spin, by our plane-wave PAW DFT code. That relaxed the cell's atoms again at its volume, to 0.003 eV/Å, and found its force constants by perturbation theory, at 500 eV and Γ. They were interpolated to 4×4×4 wavevectors, with the long-ranged forces of the Born charges. A mode's diffusivity sums its couplings to the others by the heat flux, and we gave that sum's delta function a Gaussian's standard deviation of 1.6 meV, which is four spacings of the lower half of the modes. The modes have Bose–Einstein statistics, and the structure is frozen at every temperature. Anharmonicity, the long free paths of sound waves, any electrons' heat and a film's interfaces are left out.", "known_error": "It usually reads low, and it failed its check on films. For about 55 bulk oxide glasses at room temperature, it gave a median 0.8 of the measured value, and 0.65 to 1.1 for eight in ten. About a quarter of those were measured as diffusivities, which we multiplied by our own heat capacities. For 19 oxide and nitride films the median was 0.8 too, but that range was 0.5 to 1.6, and it predicted the changes between one laboratory's films no better than assuming none. In–Zn and In–Ga–Zn oxides read 0.45 to 0.75, and no oxide of Hf or Zr could be checked. Other temperatures are nearly unchecked, and the cold values can be much lower still, as Si₃N₄'s was at 100 K.", "cautions": ["Some of these results are doubtful; see the notes after them."], "at_300_k_w_per_m_k": 1.46, "along_x_y_and_z_at_300_k_w_per_m_k": [1.46, 1.51, 1.4], "by_temperature_w_per_m_k": {"100 K": 0.551, "150 K": 0.882, "200 K": 1.13, "250 K": 1.32, "300 K": 1.46, "400 K": 1.64, "500 K": 1.74, "600 K": 1.81}, "notes_on_the_results": {"cautions": ["In this cell, halving or doubling the Gaussian changes the value at 100 K by 13%."]}}, "dielectric_response": {"method": "Perturbation theory in r²SCAN+rVV10 by our DFT code, on a shifted 2×2×2 mesh, with the ions' part from the harmonic modes at Γ. One soft mode can dominate that part in a cell.", "known_error": "These weren't themselves checked against measurements. In 356 oxide cells both constants were a median 2% above those of a method in VASP, whose static constant erred by about 25% against measured oxides. That one was 1.6 to 1.8 times too high for five of nine films with much La or Zr, and only 0.4 to 0.6 of the four highest measured constants, those of Nb₂O₅, SrTa₂O₆, LaLuO₃ and a bismuth borate.", "electronic_dielectric_constant": 3.38, "static_dielectric_constant": 8.97, "mean_born_charges_e": {"Al": 2.77, "N": -2.29, "O": -1.98, "Si": 3.13}}, "run_times": ["r²SCAN+rVV10 relaxation, perturbation theory with a field and Allen–Feldman sums in our DFT code (104 atoms): 347 s on 16 vCPUs (AMD EPYC)."]}